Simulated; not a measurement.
{"material": "monolayer phosphorene on RuAl(110)", "family": "contacts to monolayer semiconductors", "design": {"channel": "phosphorene", "contact": "RuAl", "face": null}, "system": "monolayer phosphorene on RuAl(110)", "channel": "phosphorene", "contact": "RuAl", "contact_structure": "B2", "contact_face": "(110)", "method": "One unstrained sheet on a slab of the contact, relaxed in r²SCAN+rVV10 by our DFT code, with 0.1 eV of Gaussian smearing, from a structure that the learned potential PET-MAD had chosen and relaxed. The free sheet's HSE06 band edges, with spin–orbit shifts from r²SCAN in VASP, are placed by the electrostatic potential at the sheet's innermost atoms. The values are the cells' weighted mean.", "check_against_measurements": {"summary": "Against published spectra of 18 monolayers on clean conductors (such as those of Bruix et al.), hole barriers were 0.20 eV off (root mean square, and 0.64 at worst), and the change from one channel to another 0.13 eV off, while three monolayer transistors' electron barriers (Xing et al. and Liu et al.) were 0.16 to 0.63 eV under the calculated ones. The change from one contact to another is much less sure: in those spectra it was 0.23 eV off, no better than predicting no change (0.20), and in devices, mostly of thicker flakes that were calculated as one sheet, it was 0.34 eV off against 0.42, a gain that rests on one laboratory's series, with only 5 of 14 large calculated changes measured at half their size or more. One more measured contact gave no result, as its relaxation didn't settle. A later comparison, with one spectrum each of MoSSe, WSSe, PtTe₂, phosphorene, arsenene and PbI₂ (such as that of Sakano et al.), was worse: their hole barriers were 0.38 eV off (0.73 for phosphorene), and a change of channel 0.41 eV, against 0.73 for predicting none. Beyond those, only the dichalcogenides of Mo and W, PtSe₂, InSe and GaSe were compared. The other properties, the metallic compounds and most of the other contacts weren't.", "properties": {"electron barrier": {"bar": "missed, with an error of 0.23 eV in a change of contact in spectra, against 0.20 for predicting no change, though it met the bar in devices and, over all the spectra, for a change of channel", "least_change_taken_as_resolved": "0.45 eV"}, "hole barrier": {"bar": "missed, with an error of 0.23 eV in a change of contact in spectra, against 0.20 for predicting no change, though it met the bar in devices and, over all the spectra, for a change of channel", "least_change_taken_as_resolved": "0.45 eV"}}, "failed": {"a barrier's change between two contacts, against spectra": "an error in a change of 0.23 eV, against a bar of 0.40 and 0.20 for predicting no change, though it beat that against devices"}}, "limits": "This is an ideal, clean and static contact to an undoped sheet, unlike a metal that is evaporated straight onto one. The free sheet's edges are moved rigidly, which leaves out the contact's screening of the gap and the mixing of their states. Barriers read from transistors can be far lower. Only pure Fe, Co and Ni have spin, and no charge density wave is looked for, though a contact's free top layer can relax into one. The sheet can shift one thin slab's work function by up to about 0.3 eV.", "caution": "Some of these results are doubtful; see the notes after them.", "definitions": "The electron barrier is the sheet's conduction edge less the Fermi level, and the hole barrier the Fermi level less its valence edge. The spacing is between the two facing planes of atoms. The work of separation parts the two without letting either relax.", "free_sheet": {"structure": "black phosphorus", "lattice_A": [3.287, 4.587], "ionisation_energy_eV": 5.432, "electron_affinity_eV": 3.915}, "values": {"electron_barrier_eV": 0.393, "hole_barrier_eV": 1.124, "work_function_of_slab_underside_eV": 4.864, "vacuum_level_change_on_adding_sheet_eV": -0.459, "rigid_work_of_separation_J_per_m2": 3.949, "spacing_between_outer_planes_A": 2.086}, "cells": [{"contact_thickness": "5 planes", "contact_strains": [-0.0011, -0.0143], "area_A2": 135.67, "weight": 0.5, "values": {"electron_barrier_eV": 0.404, "hole_barrier_eV": 1.114, "work_function_of_slab_underside_eV": 4.863, "vacuum_level_change_on_adding_sheet_eV": -0.444, "rigid_work_of_separation_J_per_m2": 3.957, "spacing_between_outer_planes_A": 2.089}, "largest_force_eV_per_A": 0.02, "structure_from_learned_potential": {"cell_A": [[9.86, 0.0, 0.0], [0.0, 13.76, 0.0], [0.0, 0.0, 26.975]], "symbols": ["P", "P", "P", "P", "P", "P", "P", "P", "P", "P", "P", "P", "P", "P", "P", "P", "P", "P", "P", "P", "P", "P", "P", "P", "P", "P", "P", "P", "P", "P", "P", "P", "P", "P", "P", "P", "Ru", "Ru", "Ru", "Ru", "Ru", "Ru", "Ru", "Ru", "Ru", "Ru", "Ru", "Al", "Al", "Al", "Al", "Al", "Al", "Al", "Al", "Al", "Al", "Al", "Ru", "Ru", "Ru", "Ru", "Ru", "Ru", "Ru", "Ru", "Ru", "Ru", "Ru", "Al", "Al", "Al", "Al", "Al", "Al", "Al", "Al", "Al", "Al", "Al", "Ru", "Ru", "Ru", "Ru", "Ru", "Ru", "Ru", "Ru", "Ru", "Ru", "Ru", "Al", "Al", "Al", "Al", "Al", "Al", "Al", "Al", "Al", "Al", "Al", "Ru", "Ru", "Ru", "Ru", "Ru", "Ru", "Ru", "Ru", "Ru", "Ru", "Ru", "Al", "Al", "Al", "Al", "Al", "Al", "Al", "Al", "Al", "Al", "Al", "Ru", "Ru", "Ru", "Ru", "Ru", "Ru", "Ru", "Ru", "Ru", "Ru", "Ru", "Al", "Al", "Al", "Al", "Al", "Al", "Al", "Al", "Al", "Al", "Al"], "positions_A": [[0.406, 1.836, 19.973], [2.053, 3.257, 19.835], [1.958, 4.136, 17.69], [0.199, 5.405, 17.725], [0.405, 6.527, 19.672], [2.07, 8.001, 19.601], [2.523, 8.769, 17.425], [0.01, 10.331, 17.41], [0.444, 10.919, 19.574], [1.955, 12.528, 19.803], [2.151, 13.523, 17.729], [0.445, 14.925, 17.729], [3.69, 1.774, 19.966], [5.294, 3.23, 19.961], [5.041, 3.933, 17.808], [3.526, 5.677, 17.827], [3.587, 6.438, 19.908], [5.378, 7.667, 19.592], [5.519, 7.836, 17.377], [3.443, 10.922, 17.381], [3.596, 11.088, 19.596], [5.387, 12.317, 19.906], [5.445, 13.086, 17.832], [3.929, 14.83, 17.808], [6.927, 1.738, 19.846], [8.569, 3.166, 19.975], [8.524, 3.83, 17.724], [6.82, 5.237, 17.717], [7.02, 6.229, 19.801], [8.529, 7.837, 19.57], [8.95, 8.428, 17.41], [6.44, 9.992, 17.426], [6.901, 10.751, 19.607], [8.566, 12.226, 19.673], [8.769, 13.349, 17.729], [7.014, 14.624, 17.696], [0.901, 8.74, 15.8], [2.629, 12.45, 15.81], [-0.079, 0.014, 15.61], [1.819, 3.671, 15.516], [3.648, 7.367, 16.048], [5.312, 11.394, 16.051], [4.48, 2.5, 16.081], [6.333, 6.312, 15.801], [8.065, 10.024, 15.8], [7.146, 1.334, 15.519], [9.037, 4.993, 15.61], [8.478, 7.429, 15.306], [0.483, 11.338, 15.306], [7.604, 12.546, 15.356], [9.413, 2.502, 15.425], [1.357, 6.218, 15.357], [3.123, 9.936, 15.232], [2.249, 1.248, 15.339], [4.034, 4.926, 15.305], [5.839, 8.828, 15.232], [4.928, 0.08, 15.307], [6.713, 3.753, 15.336], [0.0, 6.88, 13.37], [1.793, 10.632, 13.37], [8.964, 11.883, 13.37], [0.896, 1.876, 13.37], [2.689, 5.629, 13.37], [4.482, 9.382, 13.37], [3.585, 0.625, 13.37], [5.378, 4.378, 13.37], [7.171, 8.131, 13.37], [6.274, 13.134, 13.37], [8.067, 3.127, 13.37], [7.619, 5.629, 13.347], [9.412, 9.382, 13.347], [6.723, 10.632, 13.347], [8.515, 0.625, 13.347], [0.448, 4.378, 13.347], [2.241, 8.131, 13.347], [1.344, 13.134, 13.347], [3.137, 3.127, 13.347], [4.93, 6.88, 13.347], [4.034, 11.883, 13.347], [5.826, 1.876, 13.347], [8.964, 5.004, 11.229], [0.896, 8.756, 11.229], [8.067, 10.007, 11.229], [9.86, 13.76, 11.229], [1.793, 3.753, 11.229], [3.585, 7.505, 11.229], [2.689, 12.509, 11.229], [4.482, 2.502, 11.229], [6.274, 6.254, 11.229], [5.378, 11.258, 11.229], [7.171, 1.251, 11.229], [6.723, 3.753, 11.229], [8.515, 7.505, 11.229], [5.826, 8.756, 11.229], [7.619, 12.509, 11.229], [9.412, 2.502, 11.229], [1.344, 6.254, 11.229], [0.448, 11.258, 11.229], [2.241, 1.251, 11.229], [4.034, 5.004, 11.229], [3.137, 10.007, 11.229], [4.93, 13.76, 11.229], [8.067, 3.127, 9.126], [9.86, 6.88, 9.126], [7.171, 8.131, 9.126], [8.964, 11.883, 9.126], [0.896, 1.876, 9.126], [2.689, 5.629, 9.126], [1.793, 10.632, 9.126], [3.585, 0.625, 9.126], [5.378, 4.378, 9.126], [4.482, 9.382, 9.126], [6.274, 13.134, 9.126], [5.826, 1.876, 9.102], [7.619, 5.629, 9.102], [4.93, 6.88, 9.102], [6.723, 10.632, 9.102], [8.515, 0.625, 9.102], [0.448, 4.378, 9.102], [9.412, 9.382, 9.102], [1.344, 13.134, 9.102], [3.137, 3.127, 9.102], [2.241, 8.131, 9.102], [4.034, 11.883, 9.102], [7.171, 1.251, 7.0], [8.964, 5.004, 7.0], [6.274, 6.254, 7.0], [8.067, 10.007, 7.0], [0.0, 0.0, 7.0], [1.793, 3.753, 7.0], [0.896, 8.756, 7.0], [2.689, 12.509, 7.0], [4.482, 2.502, 7.0], [3.585, 7.505, 7.0], [5.378, 11.258, 7.0], [4.93, 13.76, 7.038], [6.723, 3.753, 7.038], [4.034, 5.004, 7.038], [5.826, 8.756, 7.038], [7.619, 12.509, 7.038], [9.412, 2.502, 7.038], [8.515, 7.505, 7.038], [0.448, 11.258, 7.038], [2.241, 1.251, 7.038], [1.344, 6.254, 7.038], [3.137, 10.007, 7.038]]}, "structure_after_dft": {"cell_A": [[9.86, 0.0, 0.0], [0.0, 13.76, 0.0], [0.0, 0.0, 26.975]], "symbols": ["P", "P", "P", "P", "P", "P", "P", "P", "P", "P", "P", "P", "P", "P", "P", "P", "P", "P", "P", "P", "P", "P", "P", "P", "P", "P", "P", "P", "P", "P", "P", "P", "P", "P", "P", "P", "Ru", "Ru", "Ru", "Ru", "Ru", "Ru", "Ru", "Ru", "Ru", "Ru", "Ru", "Al", "Al", "Al", "Al", "Al", "Al", "Al", "Al", "Al", "Al", "Al", "Ru", "Ru", "Ru", "Ru", "Ru", "Ru", "Ru", "Ru", "Ru", "Ru", "Ru", "Al", "Al", "Al", "Al", "Al", "Al", "Al", "Al", "Al", "Al", "Al", "Ru", "Ru", "Ru", "Ru", "Ru", "Ru", "Ru", "Ru", "Ru", "Ru", "Ru", "Al", "Al", "Al", "Al", "Al", "Al", "Al", "Al", "Al", "Al", "Al", "Ru", "Ru", "Ru", "Ru", "Ru", "Ru", "Ru", "Ru", "Ru", "Ru", "Ru", "Al", "Al", "Al", "Al", "Al", "Al", "Al", "Al", "Al", "Al", "Al", "Ru", "Ru", "Ru", "Ru", "Ru", "Ru", "Ru", "Ru", "Ru", "Ru", "Ru", "Al", "Al", "Al", "Al", "Al", "Al", "Al", "Al", "Al", "Al", "Al"], "positions_A": [[0.392, 1.83, 20.162], [2.027, 3.271, 19.902], [1.93, 4.077, 17.694], [0.205, 5.378, 17.709], [0.389, 6.538, 19.642], [2.06, 8.011, 19.626], [2.507, 8.793, 17.47], [0.021, 10.328, 17.393], [0.483, 10.917, 19.556], [1.968, 12.546, 19.778], [2.114, 13.556, 17.703], [0.41, 14.953, 17.762], [3.674, 1.773, 19.942], [5.29, 3.23, 19.942], [5.067, 3.905, 17.795], [3.49, 5.647, 17.817], [3.573, 6.419, 19.893], [5.364, 7.678, 19.604], [5.508, 7.859, 17.39], [3.456, 10.904, 17.39], [3.6, 11.084, 19.604], [5.391, 12.344, 19.893], [5.475, 13.116, 17.817], [3.898, 14.858, 17.795], [6.937, 1.732, 19.902], [8.572, 3.172, 20.163], [8.554, 3.81, 17.762], [6.851, 5.207, 17.702], [6.996, 6.217, 19.778], [8.481, 7.846, 19.556], [8.943, 8.435, 17.393], [6.457, 9.97, 17.47], [6.904, 10.752, 19.626], [8.575, 12.224, 19.642], [8.759, 13.385, 17.709], [7.034, 14.685, 17.694], [0.893, 8.763, 15.802], [2.637, 12.421, 15.837], [-0.057, 0.042, 15.63], [1.822, 3.685, 15.494], [3.612, 7.327, 16.123], [5.352, 11.436, 16.123], [4.482, 2.502, 16.076], [6.327, 6.342, 15.837], [8.071, 10.0, 15.802], [7.142, 1.318, 15.494], [9.02, 4.962, 15.63], [8.486, 7.414, 15.28], [0.478, 11.349, 15.28], [7.621, 12.573, 15.338], [9.412, 2.502, 15.366], [1.343, 6.19, 15.338], [3.127, 9.922, 15.212], [2.248, 1.254, 15.306], [4.029, 4.926, 15.284], [5.837, 8.842, 15.212], [4.934, 0.077, 15.284], [6.716, 3.75, 15.306], [0.0, 6.88, 13.354], [1.793, 10.632, 13.354], [8.964, 11.883, 13.354], [0.896, 1.876, 13.354], [2.689, 5.629, 13.354], [4.482, 9.382, 13.354], [3.585, 0.625, 13.354], [5.378, 4.378, 13.354], [7.171, 8.131, 13.354], [6.274, 13.134, 13.354], [8.067, 3.127, 13.354], [7.619, 5.629, 13.342], [9.412, 9.382, 13.342], [6.723, 10.632, 13.342], [8.515, 0.625, 13.342], [0.448, 4.378, 13.342], [2.241, 8.131, 13.342], [1.344, 13.134, 13.342], [3.137, 3.127, 13.342], [4.93, 6.88, 13.342], [4.034, 11.883, 13.342], [5.826, 1.876, 13.342], [8.964, 5.004, 11.239], [0.896, 8.756, 11.239], [8.067, 10.007, 11.239], [9.86, 13.76, 11.239], [1.793, 3.753, 11.239], [3.585, 7.505, 11.239], [2.689, 12.509, 11.239], [4.482, 2.502, 11.239], [6.274, 6.254, 11.239], [5.378, 11.258, 11.239], [7.171, 1.251, 11.239], [6.723, 3.753, 11.208], [8.515, 7.505, 11.208], [5.826, 8.756, 11.208], [7.619, 12.509, 11.208], [9.412, 2.502, 11.208], [1.344, 6.254, 11.208], [0.448, 11.258, 11.208], [2.241, 1.251, 11.208], [4.034, 5.004, 11.208], [3.137, 10.007, 11.208], [4.93, 13.76, 11.208], [8.067, 3.127, 9.116], [9.86, 6.88, 9.116], [7.171, 8.131, 9.116], [8.964, 11.883, 9.116], [0.896, 1.876, 9.116], [2.689, 5.629, 9.116], [1.793, 10.632, 9.116], [3.585, 0.625, 9.116], [5.378, 4.378, 9.116], [4.482, 9.382, 9.116], [6.274, 13.134, 9.116], [5.826, 1.876, 9.128], [7.619, 5.629, 9.128], [4.93, 6.88, 9.128], [6.723, 10.632, 9.128], [8.515, 0.625, 9.128], [0.448, 4.378, 9.128], [9.412, 9.382, 9.128], [1.344, 13.134, 9.128], [3.137, 3.127, 9.128], [2.241, 8.131, 9.128], [4.034, 11.883, 9.128], [7.171, 1.251, 7.002], [8.964, 5.004, 7.002], [6.274, 6.254, 7.002], [8.067, 10.007, 7.002], [0.0, 0.0, 7.002], [1.793, 3.753, 7.002], [0.896, 8.756, 7.002], [2.689, 12.509, 7.002], [4.482, 2.502, 7.002], [3.585, 7.505, 7.002], [5.378, 11.258, 7.002], [4.93, 13.76, 7.025], [6.723, 3.753, 7.025], [4.034, 5.004, 7.025], [5.826, 8.756, 7.025], [7.619, 12.509, 7.025], [9.412, 2.502, 7.025], [8.515, 7.505, 7.025], [0.448, 11.258, 7.025], [2.241, 1.251, 7.025], [1.344, 6.254, 7.025], [3.137, 10.007, 7.025]]}}, {"contact_thickness": "6 planes", "contact_strains": [-0.0011, -0.0143], "area_A2": 135.67, "weight": 0.5, "values": {"electron_barrier_eV": 0.383, "hole_barrier_eV": 1.134, "work_function_of_slab_underside_eV": 4.865, "vacuum_level_change_on_adding_sheet_eV": -0.474, "rigid_work_of_separation_J_per_m2": 3.94, "spacing_between_outer_planes_A": 2.084}, "largest_force_eV_per_A": 0.018, "structure_from_learned_potential": {"cell_A": [[9.86, 0.0, 0.0], [0.0, 13.76, 0.0], [0.0, 0.0, 29.093]], "symbols": ["P", "P", "P", "P", "P", "P", "P", "P", "P", "P", "P", "P", "P", "P", "P", "P", "P", "P", "P", "P", "P", "P", "P", "P", "P", "P", "P", "P", "P", "P", "P", "P", "P", "P", "P", "P", "Ru", "Ru", "Ru", "Ru", "Ru", "Ru", "Ru", "Ru", "Ru", "Ru", "Ru", "Al", "Al", "Al", "Al", "Al", "Al", "Al", "Al", "Al", "Al", "Al", "Ru", "Ru", "Ru", "Ru", "Ru", "Ru", "Ru", "Ru", "Ru", "Ru", "Ru", "Al", "Al", "Al", "Al", "Al", "Al", "Al", "Al", "Al", "Al", "Al", "Ru", "Ru", "Ru", "Ru", "Ru", "Ru", "Ru", "Ru", "Ru", "Ru", "Ru", "Al", "Al", "Al", "Al", "Al", "Al", "Al", "Al", "Al", "Al", "Al", "Ru", "Ru", "Ru", "Ru", "Ru", "Ru", "Ru", "Ru", "Ru", "Ru", "Ru", "Al", "Al", "Al", "Al", "Al", "Al", "Al", "Al", "Al", "Al", "Al", "Ru", "Ru", "Ru", "Ru", "Ru", "Ru", "Ru", "Ru", "Ru", "Ru", "Ru", "Al", "Al", "Al", "Al", "Al", "Al", "Al", "Al", "Al", "Al", "Al", "Ru", "Ru", "Ru", "Ru", "Ru", "Ru", "Ru", "Ru", "Ru", "Ru", "Ru", "Al", "Al", "Al", "Al", "Al", "Al", "Al", "Al", "Al", "Al", "Al"], "positions_A": [[9.615, 14.248, 21.966], [11.257, 15.676, 22.093], [11.215, 16.341, 19.843], [9.51, 17.746, 19.837], [9.708, 18.74, 21.921], [11.217, 20.347, 21.687], [11.64, 20.936, 19.527], [9.13, 22.499, 19.543], [9.59, 23.256, 21.724], [11.254, 24.732, 21.792], [11.459, 25.859, 19.85], [9.703, 27.133, 19.818], [12.954, 14.347, 22.093], [14.601, 15.768, 21.956], [14.508, 16.648, 19.811], [12.749, 17.917, 19.845], [12.954, 19.037, 21.791], [14.619, 20.512, 21.719], [15.072, 21.278, 19.542], [12.56, 22.838, 19.526], [12.993, 23.425, 21.691], [14.504, 25.034, 21.921], [14.7, 26.031, 19.848], [12.996, 27.434, 19.849], [16.237, 14.283, 22.084], [17.841, 15.738, 22.079], [17.59, 16.441, 19.926], [16.077, 18.186, 19.946], [16.136, 18.949, 22.027], [17.928, 20.179, 21.711], [18.069, 20.345, 19.495], [15.993, 23.43, 19.498], [16.145, 23.595, 21.714], [17.936, 24.823, 22.025], [17.995, 25.595, 19.951], [16.478, 27.338, 19.926], [0.895, 8.773, 17.916], [2.611, 12.523, 17.731], [-0.025, 0.083, 17.64], [1.866, 3.743, 17.729], [3.591, 7.488, 17.916], [5.319, 11.198, 17.928], [4.507, 2.42, 17.637], [6.337, 6.115, 18.165], [8.002, 10.141, 18.167], [7.169, 1.249, 18.197], [9.022, 5.061, 17.919], [8.528, 7.576, 17.349], [0.434, 11.296, 17.474], [7.617, 12.587, 17.424], [9.403, 2.502, 17.453], [1.307, 6.179, 17.423], [3.172, 10.088, 17.423], [2.242, 1.252, 17.541], [4.046, 4.967, 17.474], [5.812, 8.686, 17.348], [4.938, -0.002, 17.456], [6.723, 3.675, 17.422], [0.0, 6.88, 15.488], [1.793, 10.632, 15.488], [8.964, 11.883, 15.488], [0.896, 1.876, 15.488], [2.689, 5.629, 15.488], [4.482, 9.382, 15.488], [3.585, 0.625, 15.488], [5.378, 4.378, 15.488], [7.171, 8.131, 15.488], [6.274, 13.134, 15.488], [8.067, 3.127, 15.488], [7.619, 5.629, 15.473], [9.412, 9.382, 15.473], [6.723, 10.632, 15.473], [8.515, 0.625, 15.473], [0.448, 4.378, 15.473], [2.241, 8.131, 15.473], [1.344, 13.134, 15.473], [3.137, 3.127, 15.473], [4.93, 6.88, 15.473], [4.034, 11.883, 15.473], [5.826, 1.876, 15.473], [8.964, 5.004, 13.363], [0.896, 8.756, 13.363], [8.067, 10.007, 13.363], [9.86, 13.76, 13.363], [1.793, 3.753, 13.363], [3.585, 7.505, 13.363], [2.689, 12.509, 13.363], [4.482, 2.502, 13.363], [6.274, 6.254, 13.363], [5.378, 11.258, 13.363], [7.171, 1.251, 13.363], [6.723, 3.753, 13.337], [8.515, 7.505, 13.337], [5.826, 8.756, 13.337], [7.619, 12.509, 13.337], [9.412, 2.502, 13.337], [1.344, 6.254, 13.337], [0.448, 11.258, 13.337], [2.241, 1.251, 13.337], [4.034, 5.004, 13.337], [3.137, 10.007, 13.337], [4.93, 13.76, 13.337], [8.067, 3.127, 11.218], [9.86, 6.88, 11.218], [7.171, 8.131, 11.218], [8.964, 11.883, 11.218], [0.896, 1.876, 11.218], [2.689, 5.629, 11.218], [1.793, 10.632, 11.218], [3.585, 0.625, 11.218], [5.378, 4.378, 11.218], [4.482, 9.382, 11.218], [6.274, 13.134, 11.218], [5.826, 1.876, 11.25], [7.619, 5.629, 11.25], [4.93, 6.88, 11.25], [6.723, 10.632, 11.25], [8.515, 0.625, 11.25], [0.448, 4.378, 11.25], [9.412, 9.382, 11.25], [1.344, 13.134, 11.25], [3.137, 3.127, 11.25], [2.241, 8.131, 11.25], [4.034, 11.883, 11.25], [7.171, 1.251, 9.134], [8.964, 5.004, 9.134], [6.274, 6.254, 9.134], [8.067, 10.007, 9.134], [0.0, 0.0, 9.134], [1.793, 3.753, 9.134], [0.896, 8.756, 9.134], [2.689, 12.509, 9.134], [4.482, 2.502, 9.134], [3.585, 7.505, 9.134], [5.378, 11.258, 9.134], [4.93, 13.76, 9.094], [6.723, 3.753, 9.094], [4.034, 5.004, 9.094], [5.826, 8.756, 9.094], [7.619, 12.509, 9.094], [9.412, 2.502, 9.094], [8.515, 7.505, 9.094], [0.448, 11.258, 9.094], [2.241, 1.251, 9.094], [1.344, 6.254, 9.094], [3.137, 10.007, 9.094], [6.274, 13.134, 7.0], [8.067, 3.127, 7.0], [5.378, 4.378, 7.0], [7.171, 8.131, 7.0], [8.964, 11.883, 7.0], [0.896, 1.876, 7.0], [9.86, 6.88, 7.0], [1.793, 10.632, 7.0], [3.585, 0.625, 7.0], [2.689, 5.629, 7.0], [4.482, 9.382, 7.0], [4.034, 11.883, 7.043], [5.826, 1.876, 7.043], [3.137, 3.127, 7.043], [4.93, 6.88, 7.043], [6.723, 10.632, 7.043], [8.515, 0.625, 7.043], [7.619, 5.629, 7.043], [9.412, 9.382, 7.043], [1.344, 13.134, 7.043], [0.448, 4.378, 7.043], [2.241, 8.131, 7.043]]}, "structure_after_dft": {"cell_A": [[9.86, 0.0, 0.0], [0.0, 13.76, 0.0], [0.0, 0.0, 29.093]], "symbols": ["P", "P", "P", "P", "P", "P", "P", "P", "P", "P", "P", "P", "P", "P", "P", "P", "P", "P", "P", "P", "P", "P", "P", "P", "P", "P", "P", "P", "P", "P", "P", "P", "P", "P", "P", "P", "Ru", "Ru", "Ru", "Ru", "Ru", "Ru", "Ru", "Ru", "Ru", "Ru", "Ru", "Al", "Al", "Al", "Al", "Al", "Al", "Al", "Al", "Al", "Al", "Al", "Ru", "Ru", "Ru", "Ru", "Ru", "Ru", "Ru", "Ru", "Ru", "Ru", "Ru", "Al", "Al", "Al", "Al", "Al", "Al", "Al", "Al", "Al", "Al", "Al", "Ru", "Ru", "Ru", "Ru", "Ru", "Ru", "Ru", "Ru", "Ru", "Ru", "Ru", "Al", "Al", "Al", "Al", "Al", "Al", "Al", "Al", "Al", "Al", "Al", "Ru", "Ru", "Ru", "Ru", "Ru", "Ru", "Ru", "Ru", "Ru", "Ru", "Ru", "Al", "Al", "Al", "Al", "Al", "Al", "Al", "Al", "Al", "Al", "Al", "Ru", "Ru", "Ru", "Ru", "Ru", "Ru", "Ru", "Ru", "Ru", "Ru", "Ru", "Al", "Al", "Al", "Al", "Al", "Al", "Al", "Al", "Al", "Al", "Al", "Ru", "Ru", "Ru", "Ru", "Ru", "Ru", "Ru", "Ru", "Ru", "Ru", "Ru", "Al", "Al", "Al", "Al", "Al", "Al", "Al", "Al", "Al", "Al", "Al"], "positions_A": [[9.628, 14.241, 22.01], [11.265, 15.683, 22.265], [11.238, 16.314, 19.858], [9.529, 17.708, 19.81], [9.684, 18.728, 21.887], [11.175, 20.351, 21.676], [11.619, 20.948, 19.514], [9.156, 22.482, 19.584], [9.594, 23.262, 21.746], [11.261, 24.738, 21.76], [11.454, 25.894, 19.827], [9.729, 27.196, 19.806], [12.937, 14.337, 22.264], [14.574, 15.779, 22.01], [14.473, 16.584, 19.806], [12.748, 17.886, 19.827], [12.942, 19.042, 21.76], [14.608, 20.519, 21.746], [15.046, 21.298, 19.584], [12.583, 22.832, 19.514], [13.027, 23.429, 21.676], [14.518, 25.052, 21.887], [14.673, 26.072, 19.81], [12.964, 27.466, 19.858], [16.224, 14.281, 22.059], [17.839, 15.739, 22.059], [17.607, 16.413, 19.915], [16.03, 18.156, 19.934], [16.126, 18.928, 22.008], [17.914, 20.188, 21.709], [18.056, 20.357, 19.492], [16.006, 23.423, 19.492], [16.148, 23.592, 21.709], [17.936, 24.852, 22.008], [18.032, 25.624, 19.933], [16.456, 27.367, 19.914], [0.91, 8.761, 17.921], [2.63, 12.55, 17.739], [-0.028, 0.07, 17.61], [1.852, 3.711, 17.739], [3.572, 7.501, 17.921], [5.327, 11.17, 17.944], [4.511, 2.432, 17.61], [6.294, 6.081, 18.236], [8.049, 10.181, 18.236], [7.171, 1.251, 18.191], [9.015, 5.091, 17.944], [8.529, 7.596, 17.33], [0.451, 11.328, 17.459], [7.624, 12.589, 17.408], [9.405, 2.5, 17.428], [1.313, 6.162, 17.4], [3.169, 10.099, 17.4], [2.241, 1.251, 17.489], [4.031, 4.934, 17.46], [5.813, 8.665, 17.33], [4.936, 0.002, 17.428], [6.718, 3.673, 17.408], [0.0, 6.88, 15.48], [1.793, 10.632, 15.48], [8.964, 11.883, 15.48], [0.896, 1.876, 15.48], [2.689, 5.629, 15.48], [4.482, 9.382, 15.48], [3.585, 0.625, 15.48], [5.378, 4.378, 15.48], [7.171, 8.131, 15.48], [6.274, 13.134, 15.48], [8.067, 3.127, 15.48], [7.619, 5.629, 15.457], [9.412, 9.382, 15.457], [6.723, 10.632, 15.457], [8.515, 0.625, 15.457], [0.448, 4.378, 15.457], [2.241, 8.131, 15.457], [1.344, 13.134, 15.457], [3.137, 3.127, 15.457], [4.93, 6.88, 15.457], [4.034, 11.883, 15.457], [5.826, 1.876, 15.457], [8.964, 5.004, 13.358], [0.896, 8.756, 13.358], [8.067, 10.007, 13.358], [9.86, 13.76, 13.358], [1.793, 3.753, 13.358], [3.585, 7.505, 13.358], [2.689, 12.509, 13.358], [4.482, 2.502, 13.358], [6.274, 6.254, 13.358], [5.378, 11.258, 13.358], [7.171, 1.251, 13.358], [6.723, 3.753, 13.334], [8.515, 7.505, 13.334], [5.826, 8.756, 13.334], [7.619, 12.509, 13.334], [9.412, 2.502, 13.334], [1.344, 6.254, 13.334], [0.448, 11.258, 13.334], [2.241, 1.251, 13.334], [4.034, 5.004, 13.334], [3.137, 10.007, 13.334], [4.93, 13.76, 13.334], [8.067, 3.127, 11.224], [9.86, 6.88, 11.224], [7.171, 8.131, 11.224], [8.964, 11.883, 11.224], [0.896, 1.876, 11.224], [2.689, 5.629, 11.224], [1.793, 10.632, 11.224], [3.585, 0.625, 11.224], [5.378, 4.378, 11.224], [4.482, 9.382, 11.224], [6.274, 13.134, 11.224], [5.826, 1.876, 11.24], [7.619, 5.629, 11.24], [4.93, 6.88, 11.24], [6.723, 10.632, 11.24], [8.515, 0.625, 11.24], [0.448, 4.378, 11.24], [9.412, 9.382, 11.24], [1.344, 13.134, 11.24], [3.137, 3.127, 11.24], [2.241, 8.131, 11.24], [4.034, 11.883, 11.24], [7.171, 1.251, 9.13], [8.964, 5.004, 9.13], [6.274, 6.254, 9.13], [8.067, 10.007, 9.13], [0.0, 0.0, 9.13], [1.793, 3.753, 9.13], [0.896, 8.756, 9.13], [2.689, 12.509, 9.13], [4.482, 2.502, 9.13], [3.585, 7.505, 9.13], [5.378, 11.258, 9.13], [4.93, 13.76, 9.12], [6.723, 3.753, 9.12], [4.034, 5.004, 9.12], [5.826, 8.756, 9.12], [7.619, 12.509, 9.12], [9.412, 2.502, 9.12], [8.515, 7.505, 9.12], [0.448, 11.258, 9.12], [2.241, 1.251, 9.12], [1.344, 6.254, 9.12], [3.137, 10.007, 9.12], [6.274, 13.134, 7.011], [8.067, 3.127, 7.011], [5.378, 4.378, 7.011], [7.171, 8.131, 7.011], [8.964, 11.883, 7.011], [0.896, 1.876, 7.011], [9.86, 6.88, 7.011], [1.793, 10.632, 7.011], [3.585, 0.625, 7.011], [2.689, 5.629, 7.011], [4.482, 9.382, 7.011], [4.034, 11.883, 7.031], [5.826, 1.876, 7.031], [3.137, 3.127, 7.031], [4.93, 6.88, 7.031], [6.723, 10.632, 7.031], [8.515, 0.625, 7.031], [7.619, 5.629, 7.031], [9.412, 9.382, 7.031], [1.344, 13.134, 7.031], [0.448, 4.378, 7.031], [2.241, 8.131, 7.031]]}}], "notes_on_the_results": {"notes": ["a bond in the sheet has changed by over 10%, so the barriers only say where the free sheet's edges would lie"]}, "run_times": ["starting structure from the learned potential PET-MAD, 2 runs (146 to 168 atoms): 142 to 217 s each on 16 vCPUs (AMD EPYC).", "r²SCAN+rVV10 relaxation in our DFT code, 2 runs (146 to 168 atoms): 310 to 773 s each on 60 vCPUs (AMD EPYC).", "r²SCAN+rVV10 single point in our DFT code, 2 runs (146 to 168 atoms): 234 to 476 s each on 60 vCPUs (AMD EPYC).", "r²SCAN+rVV10 single points on the whole and its two parts in our DFT code, 2 runs (146 to 168 atoms): 163 to 354 s each on 60 vCPUs (AMD EPYC)."]}